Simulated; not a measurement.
{"material": "amorphous SiO₂/largely crystalline HfO₂ with an oxide layer of 75% Tb and 25% Ca", "family": "dipole layers between amorphous silica and largely crystalline hafnia", "design": {"dopant": "Tb", "codopant": "Ca", "share": 25}, "added_cations_1e14_per_cm2": {"Ca": 1.81, "Tb": 5.44}, "method": "Learned potentials made this structure. NEP89 quenched the two films, and PET-MAD relaxed them, and then, with every mass set to 25 u, melted the middle of the stack at 5000 K, held it at 3200 K for 4.5 ps, cooled it to 1400 K in 9 ps and then to 100 K, and relaxed it. r²SCAN in our DFT code at 500 eV (PAW, Γ point, dipole correction) then relaxed it for up to 12 steps, towards 0.12 eV/Å. Atoms tagged 0 stayed where the potentials put them, and those tagged 2 moved as one body. The undoped stacks' and crystalline oxides' values were calculated beforehand in our DFT code, with the same PAW files. A threshold shift is the vacuum step of a blank, which is the same stack with a layer of HfO₂, less this stack's. The learned potential is poor for open 4f shells, so it melted Y in place of Tb, and only the DFT relaxation tells the two apart. There Tb is trivalent, with its 4f electrons held in the core, so their levels are left out of the gap.", "check_against_measurements": "This method missed its check: for six elements, differences between mean shifts were 0.32 V off, where 0.25 was allowed and predicting no change gives 0.44. That supports a large change's direction, and not its size. The other quantities are unchecked. No measured shift was compared for Ca. No measured shift was compared for Tb.", "limits": "There is no silicon channel, gate metal or fixed charge, and the layer was put at the interface by hand. The potentials have no explicit long-range electrostatics. PET-MAD's energies favour large dipoles more than r²SCAN's do, so it probably exaggerates differences between layers. The slab's free faces can set its gap. The melt's height is fixed by an assumed volume for each oxide, which the added thickness mostly repeats.", "note": "This is one small glass. Its step scatters from glass to glass by 0.6 to 1.2 V, depending on the layer, so only the mean of many is a prediction. A state's shares are as our DFT code divides it among the atoms, and another division would give other shares.", "caution": "Some of these results are doubtful; see the notes after them.", "zero_of_the_shifts": "The blank only adds HfO₂ to HfO₂, which should shift nothing, yet its vacuum step lies 0.26 ± 0.05 V from that of the stack with no layer, for an unknown cause. So the zero of these shifts is unsure by about that much, and those from the blank were mostly more negative than the measured ones.", "threshold_shift_of_all_cells_V": {"mean": -0.544, "standard_error": 0.074, "cells": 127, "mean_from_the_stack_with_no_layer": -0.282}, "r2SCAN": {"vacuum_step_hafnia_less_silica_eV": -0.976, "slab_gap_eV": 3.796, "highest_filled_state_shares": {"Si": 0.02, "O": 0.93, "Hf": 0.04, "Tb": 0.01, "Ca": 0.0}, "lowest_empty_state_shares": {"Si": 0.0, "O": 0.39, "Hf": 0.61, "Tb": 0.0, "Ca": 0.0}, "threshold_shift_V": -1.045, "largest_force_left_eV_per_angstrom": 0.116, "dopants": {"Ca": {"effective_coordination_number": 5.6, "oxygen_bond_angstrom": 2.355, "share_of_its_oxygens_on_Si": 0.8, "share_of_its_oxygens_on_Hf": 0.2}, "Tb": {"effective_coordination_number": 4.79, "oxygen_bond_angstrom": 2.244, "share_of_its_oxygens_on_Si": 0.52, "share_of_its_oxygens_on_Hf": 0.52}}, "Si_O_Si_bridges": 41, "oxygens_on_one_Si": 14, "O_O_bonds": 0}, "structure_from_the_learned_potentials": {"cell_angstrom": [10.5, 10.5, 29.0], "elements": "Si O O Si O O Si O O O O O O O O O O O Si Si O Si O O O O Si Si O O Si O O Si Si O Si O Si Si O O O O Si Si O O O O O O O Si Si O O O Si Si Si O O Si O O O Si O O O Si O Hf Hf O Hf O O O Hf O O Hf O O O O O O Hf Hf Hf O O O O Hf O Hf Hf O O Hf Hf O O Hf O Hf Hf O Hf O Hf O Hf O O O O O Hf O O Hf O O O Hf O O O O O O O O O O O Hf O Hf O Tb Tb O O O Tb Tb Ca O O O O Tb O O Ca Tb O", "tags": "1101100101110010011011110110010001000101000001111001001000110110100010101112221221122122211212112222111212211222211211112211221211212112212211121111111111111111111", "positions_angstrom": [[3.955, 10.156, 11.471], [2.968, 6.38, 9.958], [6.627, 9.704, 5.424], [10.303, 10.038, 14.51], [8.222, 6.492, 12.064], [6.718, 4.893, 7.618], [4.509, 2.993, 8.331], [5.846, 3.022, 9.29], [7.6, 8.615, 7.716], [0.171, 0.356, 13.032], [6.718, 9.962, 9.969], [6.325, 8.86, 14.812], [5.556, 5.339, 5.28], [1.045, 4.351, 5.941], [3.91, 9.784, 9.879], [8.348, 3.036, 8.281], [1.243, 9.675, 5.555], [7.851, 4.69, 10.087], [1.431, 6.145, 10.566], [0.204, 8.68, 6.331], [4.272, 8.852, 12.308], [7.312, 9.964, 14.183], [7.116, 0.946, 14.743], [0.431, 7.106, 9.716], [4.457, 6.346, 7.4], [8.842, 9.384, 14.235], [6.708, 0.382, 11.349], [7.862, 9.688, 6.5], [9.864, 2.401, 6.244], [0.878, 4.545, 10.411], [4.021, 10.445, 8.44], [7.293, 3.114, 5.833], [2.915, 6.08, 5.307], [1.494, 3.067, 9.928], [3.371, 5.82, 8.463], [4.822, 3.277, 6.751], [7.117, 3.914, 8.861], [0.759, 9.72, 10.534], [1.555, 5.878, 6.197], [7.201, 5.997, 10.947], [3.652, 4.265, 8.88], [3.831, 10.454, 5.32], [1.917, 5.953, 7.778], [3.85, 1.557, 8.53], [6.113, 4.17, 6.279], [0.98, 0.434, 11.609], [6.887, 7.24, 9.888], [9.461, 6.602, 15.584], [6.901, 6.039, 14.88], [1.891, 1.73, 6.173], [5.171, 9.845, 7.459], [2.896, 2.711, 10.54], [8.015, 0.734, 6.989], [0.844, 2.901, 6.677], [8.082, 5.824, 15.912], [9.223, 9.119, 5.823], [2.683, 10.059, 7.605], [0.941, 3.118, 8.291], [0.044, 8.654, 9.521], [7.498, 8.657, 9.358], [2.395, 0.167, 6.118], [1.26, 6.654, 12.064], [0.904, 8.852, 14.682], [8.362, 2.306, 6.81], [2.555, 0.338, 11.975], [4.749, 7.971, 5.401], [0.517, 7.113, 5.939], [4.431, 6.442, 5.786], [8.997, 8.837, 9.896], [0.293, 8.938, 7.938], [0.521, 1.876, 10.784], [5.069, 9.499, 5.86], [2.221, 4.221, 19.439], [6.441, 2.116, 19.447], [9.346, 0.464, 17.798], [3.685, 9.158, 21.9], [4.802, 7.41, 22.189], [6.167, 0.407, 23.661], [7.476, 6.435, 17.356], [3.683, 5.663, 21.901], [4.8, 0.408, 22.186], [4.83, 5.784, 18.065], [0.046, 8.795, 17.832], [7.466, 9.152, 23.29], [3.685, 2.16, 21.899], [10.056, 5.661, 18.06], [8.935, 5.656, 21.901], [6.211, 2.152, 21.703], [8.61, 0.402, 23.712], [2.839, 9.525, 19.195], [8.903, 7.517, 18.37], [2.217, 9.157, 23.294], [0.846, 5.602, 19.643], [3.361, 3.91, 23.713], [2.901, 4.301, 12.801], [5.072, 3.902, 20.038], [8.61, 3.901, 23.71], [4.799, 3.911, 22.187], [8.614, 7.404, 23.718], [7.462, 2.152, 23.287], [3.791, 7.931, 18.55], [7.49, 7.418, 19.764], [3.133, 4.096, 16.429], [2.214, 2.159, 23.289], [3.384, 4.857, 14.586], [0.918, 3.909, 23.663], [8.936, 9.152, 21.9], [1.043, 9.038, 19.577], [5.057, 3.512, 14.21], [10.054, 7.404, 22.192], [10.05, 3.904, 22.187], [0.965, 9.147, 21.709], [7.465, 5.653, 23.29], [0.13, 0.379, 19.725], [6.604, 9.423, 19.557], [3.366, 7.411, 23.72], [1.256, 2.285, 19.549], [7.531, 4.068, 19.306], [2.896, 1.95, 18.66], [5.281, 0.469, 20.021], [6.213, 9.15, 21.705], [6.173, 7.404, 23.663], [3.822, 3.685, 18.178], [1.6, 6.006, 14.725], [6.168, 3.907, 23.661], [2.214, 5.659, 23.292], [1.924, 7.076, 18.851], [0.961, 2.152, 21.705], [8.006, 1.991, 17.604], [9.072, 3.725, 18.083], [6.212, 5.654, 21.705], [10.196, 7.423, 20.098], [0.962, 5.653, 21.707], [10.216, 3.851, 20.039], [0.016, 2.301, 17.972], [3.36, 0.41, 23.711], [8.934, 2.151, 21.897], [5.516, 8.802, 17.981], [0.923, 7.403, 23.668], [0.919, 0.409, 23.662], [7.801, 0.594, 19.66], [6.189, 5.712, 19.53], [4.912, 7.325, 20.158], [10.05, 0.403, 22.187], [7.593, 1.706, 11.338], [1.164, 7.316, 16.343], [10.099, 6.032, 13.436], [8.097, 9.31, 17.971], [3.308, 7.784, 16.611], [5.493, 2.605, 17.684], [9.186, 3.145, 11.396], [6.52, 2.742, 15.661], [2.616, 7.842, 13.451], [5.114, 0.859, 11.573], [9.574, 4.06, 13.111], [10.08, 0.365, 15.911], [7.031, 9.842, 12.545], [4.554, 3.452, 11.96], [8.281, 4.223, 16.234], [4.334, 6.588, 14.339], [6.006, 7.396, 13.02], [5.508, 7.372, 16.117], [5.818, 5.403, 11.526]]}, "structure_after_r2SCAN": {"cell_angstrom": [10.5, 10.5, 29.0], "elements": "Si O O Si O O Si O O O O O O O O O O O Si Si O Si O O O O Si Si O O Si O O Si Si O Si O Si Si O O O O Si Si O O O O O O O Si Si O O O Si Si Si O O Si O O O Si O O O Si O Hf Hf O Hf O O O Hf O O Hf O O O O O O Hf Hf Hf O O O O Hf O Hf Hf O O Hf Hf O O Hf O Hf Hf O Hf O Hf O Hf O O O O O Hf O O Hf O O O Hf O O O O O O O O O O O Hf O Hf O Tb Tb O O O Tb Tb Ca O O O O Tb O O Ca Tb O", "tags": "1101100101110010011011110110010001000101000001111001001000110110100010101112221221122122211212112222111212211222211211112211221211212112212211121111111111111111111", "positions_angstrom": [[3.906, 10.237, 11.444], [2.979, 6.409, 9.941], [6.627, 9.704, 5.424], [10.189, 10.192, 14.416], [8.157, 6.578, 11.987], [6.718, 4.893, 7.618], [4.509, 2.993, 8.331], [5.843, 3.032, 9.288], [7.6, 8.615, 7.716], [0.069, 0.476, 12.937], [6.711, 10.066, 9.867], [6.217, 8.977, 14.662], [5.556, 5.339, 5.28], [1.045, 4.351, 5.941], [3.877, 9.788, 9.875], [8.348, 3.036, 8.281], [1.243, 9.675, 5.555], [7.85, 4.745, 10.05], [1.447, 6.189, 10.56], [0.204, 8.68, 6.331], [4.22, 8.959, 12.31], [7.209, 10.079, 14.057], [6.995, 1.076, 14.573], [0.422, 7.121, 9.695], [4.457, 6.346, 7.4], [8.738, 9.52, 14.162], [6.661, 0.483, 11.245], [7.862, 9.688, 6.5], [9.864, 2.401, 6.244], [0.883, 4.593, 10.389], [4.021, 10.445, 8.44], [7.293, 3.114, 5.833], [2.915, 6.08, 5.307], [1.472, 3.1, 9.906], [3.371, 5.82, 8.463], [4.822, 3.277, 6.751], [7.117, 3.914, 8.861], [0.726, 9.767, 10.494], [1.555, 5.878, 6.197], [7.157, 6.052, 10.873], [3.652, 4.265, 8.88], [3.831, 10.454, 5.32], [1.917, 5.953, 7.778], [3.85, 1.557, 8.53], [6.113, 4.17, 6.279], [0.928, 0.497, 11.548], [6.808, 7.319, 9.863], [9.3, 6.818, 15.423], [6.764, 6.15, 14.696], [1.891, 1.73, 6.173], [5.171, 9.845, 7.459], [2.859, 2.696, 10.501], [8.015, 0.734, 6.989], [0.844, 2.901, 6.677], [7.944, 5.997, 15.736], [9.223, 9.119, 5.823], [2.683, 10.059, 7.605], [0.941, 3.118, 8.291], [0.018, 8.665, 9.513], [7.475, 8.713, 9.342], [2.395, 0.167, 6.118], [1.259, 6.78, 12.024], [0.774, 9.004, 14.606], [8.362, 2.306, 6.81], [2.493, 0.393, 11.948], [4.749, 7.971, 5.401], [0.517, 7.113, 5.939], [4.431, 6.442, 5.786], [8.972, 8.845, 9.901], [0.293, 8.938, 7.938], [0.476, 1.925, 10.731], [5.069, 9.499, 5.86], [2.076, 4.452, 19.205], [6.34, 2.332, 19.249], [9.22, 0.672, 17.646], [3.56, 9.4, 21.684], [4.678, 7.652, 21.973], [6.043, 0.649, 23.446], [7.33, 6.612, 17.173], [3.559, 5.906, 21.685], [4.676, 0.651, 21.97], [4.69, 6.0, 17.856], [-0.115, 9.05, 17.65], [7.341, 9.394, 23.074], [3.56, 2.403, 21.683], [9.947, 5.898, 17.838], [8.811, 5.898, 21.685], [6.087, 2.395, 21.487], [8.486, 0.645, 23.496], [2.695, 9.751, 18.996], [8.747, 7.748, 18.158], [2.093, 9.399, 23.078], [0.709, 5.831, 19.44], [3.236, 4.153, 23.497], [2.806, 4.435, 12.606], [4.938, 4.14, 19.828], [8.485, 4.143, 23.495], [4.675, 4.154, 21.971], [8.49, 7.647, 23.502], [7.338, 2.394, 23.072], [3.648, 8.18, 18.326], [7.356, 7.641, 19.558], [2.97, 4.263, 16.264], [2.09, 2.401, 23.073], [3.23, 4.979, 14.406], [0.794, 4.152, 23.447], [8.812, 9.394, 21.684], [0.904, 9.269, 19.375], [4.918, 3.636, 14.074], [9.93, 7.646, 21.976], [9.926, 4.146, 21.972], [0.841, 9.39, 21.494], [7.341, 5.896, 23.074], [0.002, 0.611, 19.531], [6.455, 9.64, 19.341], [3.242, 7.654, 23.504], [1.121, 2.52, 19.341], [7.403, 4.306, 19.115], [2.758, 2.15, 18.476], [5.161, 0.703, 19.8], [6.089, 9.393, 21.49], [6.048, 7.647, 23.447], [3.694, 3.873, 17.991], [1.475, 6.136, 14.618], [6.044, 4.15, 23.445], [2.09, 5.902, 23.077], [1.784, 7.306, 18.633], [0.837, 2.395, 21.489], [7.877, 2.217, 17.453], [8.952, 3.944, 17.903], [6.088, 5.897, 21.489], [10.054, 7.65, 19.881], [0.838, 5.895, 21.491], [10.076, 4.096, 19.824], [-0.112, 2.525, 17.771], [3.236, 0.653, 23.496], [8.81, 2.394, 21.681], [5.37, 9.024, 17.762], [0.799, 7.646, 23.452], [0.795, 0.651, 23.446], [7.688, 0.794, 19.471], [6.05, 5.933, 19.318], [4.776, 7.573, 19.932], [9.926, 0.646, 21.972], [7.536, 1.814, 11.254], [1.01, 7.439, 16.257], [10.021, 6.187, 13.334], [7.939, 9.531, 17.765], [3.156, 7.998, 16.386], [5.366, 2.803, 17.499], [9.178, 3.215, 11.378], [6.424, 2.901, 15.498], [2.539, 8.041, 13.466], [5.065, 0.937, 11.489], [9.507, 4.179, 13.094], [9.968, 0.596, 15.755], [6.992, 9.925, 12.415], [4.51, 3.533, 11.859], [8.185, 4.411, 16.059], [4.214, 6.679, 14.183], [5.912, 7.48, 12.876], [5.354, 7.49, 15.955], [5.775, 5.439, 11.411]]}, "notes_on_the_results": {"known_limit": "Where our DFT code holds a lanthanide's 4f shell in the core, it uses pslibrary's PAW files with an added f projector. That projector was set by agreement with VASP, so a repeat in VASP isn't wholly independent. "}, "run_times": ["melt and quench of 2 cells with the learned potential PET-MAD, 64 runs (163 atoms): 2,043 to 5,479 s each on 4 vCPUs (AMD EPYC, Intel Xeon).", "r²SCAN relaxation in our DFT code, 127 runs (163 atoms): 131 to 1,026 s each on 16 vCPUs (AMD EPYC, Intel Xeon).", "HSE06 single point in our DFT code, 4 runs (163 atoms): 568 to 912 s each on 16 vCPUs (AMD EPYC, Intel Xeon)."]}